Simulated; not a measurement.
{"fragment": "(CH3)2NNH2", "formula": "C2H8N2", "covered_by": "N(CH3)2*, 5 in the cell, or 4.5 a nm²", "face": "Mo(110)", "about": "Part of a network of reactions for the thermal atomic layer deposition of Mo on itself. The slab was cut from the crystal at rev-vdW-DF2's lattice (a = 3.149 Å), and is 6.7 Å thick, with its lowest 50% of atoms held. In rev-vdW-DF2's tests of this slab with Cl, CO and an adatom, a finer k-mesh than the energies' moved an energy of adsorption by up to 0.03 eV (1.5%), a wider cell (where the site was the same) by 0.02 eV (0.8%), and more held layers by 0.02 eV (0.9%), where the percentages are of those energies' mean size. ", "method": "Plane-wave PAW DFT in our DFT code. rev-vdW-DF2 made the structures and vibrations, from starts that learned potentials proposed, and r²SCAN+rVV10, optB88-vdW and RPBE are single points on those structures. optB88-vdW is close kin to rev-vdW-DF2, so their agreement shows little. RPBE has no dispersion, so it binds large fragments too weakly, to the slab and to each other. A star marks what is adsorbed. Energies are electronic, with no zero-point energy unless they say so. PET-MAD ran with D3 dispersion. The slab is Mo64, with its lowest 32 atoms held, in a cell of 1.12 nm² by 27.5 Å, with a dipole correction. Its k-mesh is 2×2 shifted for structures and 3×3 for energies, which are extrapolated from a Gaussian smearing of 0.2 eV. Each energy had a search for lower electronic states. rev-vdW-DF2's also tested for a magnet, and the other methods have spin only where it found one. In a bond or a structure the slab's atoms are marked (s) and the layer's (l), and z is from the slab's highest atom under the layer alone. Atoms count as bonded within 1.22 times the sum of their covalent radii plus 0.1 Å, and hollows of different stacking aren't told apart. Wavenumbers are with the slab held still, so by the reduced mass the stretch of a bond to one of its atoms is too low, by up to about half where that atom is much the lighter. The layer is held still too, so the stretch of a heavy atom's bond to one of its light atoms can be several times too low. The layer's copies are spectators, and whatever the equation names is added to them. Every structure has that same count, which stay whole on the slab but are arranged anew, and its energy is taken against the layer alone, as its own search arranged it, which needn't be the lowest way. What is added can squeeze the spectators into the rest of a small cell, which can cost more than on a wide face at this coverage. Only a metal atom that is added, bare or in a complex, may bond to spectators, and not if one of its ligands is their like. Any other bond to one counts as another species, and so as another step. Whether such a layer would form, or last at a process's temperature, isn't tested here.", "the_layer_alone_in_rev-vdW-DF2": {"copies_by_their_bonds": {"N to 2 Mo": 3, "H to 1 Mo; N to 2 Mo": 2}}, "known_errors": ["Against 9 binding energies of H, O and small molecules on Ru, Rh and Ir, derived from measurements, the mean absolute error was 0.33 eV (29% of the mean size) in rev-vdW-DF2, 0.49 (43%) in r²SCAN+rVV10, 0.33 (29%) in optB88-vdW and 0.29 (25%) in RPBE. In rev-vdW-DF2, all of them were too strong. RPBE's error is mostly that of NH₃ and two alkanes, which it binds too weakly or not at all. In rev-vdW-DF2, 7 differences between them of over 0.2 eV (0.61 on average) were 25% off, and 100% had the right sign. So rev-vdW-DF2 missed our pass mark (0.2 eV and 25%, with differences under 50% off and 85% right in sign). Trends between faces are barely tested. No measured case had a halogen, a precursor or a large ligand, or was on Mo or a compound.", "That check is of clean faces. Among spectators only two values were checked, water's binding among O on Ru and CO's barrier to burning among O on Rh (with 0.44 of a layer, against the measured 0.5), and the mean absolute error was 0.18 eV (20% of the mean size) in rev-vdW-DF2, 0.33 (37%) in r²SCAN+rVV10, 0.18 (21%) in optB88-vdW and 0.27 (30%) in RPBE. These are too few for a pass.", "A lower arrangement may exist. A fragment that is no step's reactant has seldom had such a start.", "Of 161 random states and tops on covered faces, a search twice as long from another seed found one lower by over 0.1 eV for 29 (18%), by 1.12 eV at most, and only a higher one for 25. It found one for 1 of the 2 that had none.", "In 14 random cases with no spin in the narrower cells, VASP's r²SCAN+rVV10 gave the saddles' heights over their two ends within 0.008 eV of this program's on average (1.0% of their mean size), and 0.04 eV at worst."], "search": "The learned potential PET-MAD relaxed 72 starts, and then 32 changes to the lowest. Another learned potential relaxed the lowest again. DFT relaxed 2 of the proposed structures.", "reaction": "(CH3)2NNH2(g) → (CH3)2NNH2*", "its_energy_eV": {"covered": {"rev-vdW-DF2": -0.45, "r²SCAN+rVV10": -0.59, "optB88-vdW": -0.61, "RPBE": 1.03, "range": "1.64 eV, 245% of their mean size (0.16 eV without RPBE)", "signs": "differ, but only by RPBE's"}, "clean": {"rev-vdW-DF2": -1.78, "r²SCAN+rVV10": -1.97, "optB88-vdW": -1.8, "RPBE": -0.61}}, "rise_from_the_clean_face_eV": {"rev-vdW-DF2": 1.33, "r²SCAN+rVV10": 1.39, "optB88-vdW": 1.19, "RPBE": 1.65, "range": "0.46 eV, 33% of their mean size (0.20 eV without RPBE)", "signs": "agree"}, "in_rev-vdW-DF2": {"bonded": "N to 1 Mo", "bonded_on_the_clean_face": "N to 1 Mo (×2)", "bonds_to_the_slab_Å": {"N10–Mo(s)": [2.37]}, "own_bonds_Å": {"C1–N5": 1.45, "N5–C6": 1.46, "N5–N10": 1.45}, "bader_charge_e": -0.01, "bader_charges_e": {"C1": 0.33, "N5": -0.65, "C6": 0.32, "N10": -0.73}, "work_function_eV": {"the_layer_alone": 3.07, "with_it": 2.69}, "wavenumbers_cm-1": "82 103 121 123 152 200 277 322 376 422 486 529 791 948 1016 1042 1084 1122 1196 1224 1278 1378 1400 1421 1433 1436 1449 1545 2823 2837 2951 2972 3003 3015 3170 3298", "to_the_nearest_spectators_Å": ["H12–H(l) 1.92", "H11–H(l) 1.94", "H4–H(l) 2.08"], "structure_Å": "C1 0.00 0.00 3.46; H2 -0.66 0.48 4.21; H3 1.05 0.09 3.81; H4 -0.10 0.51 2.49; N5 -0.41 -1.38 3.27; C6 -0.18 -2.18 4.47; H7 -0.76 -1.75 5.30; H8 -0.52 -3.21 4.30; H9 0.90 -2.20 4.76; N10 0.31 -1.93 2.15; H11 1.32 -2.06 2.39; H12 -0.08 -2.87 1.99; Mo(s) 0.24 -1.46 -0.17; H(l) 1.04 -4.42 1.83; H(l) 2.98 -2.95 2.86; H(l) 1.08 2.22 2.76"}, "run_times": ["a search for a fragment's layers with the learned potential PET-MAD (136 atoms): 2,316 s on 16 vCPUs (AMD EPYC).", "anneals by molecular dynamics, and relaxations with a learned potential, and not DFT (109 atoms): 113 s on one shared H100.", "relaxations with a learned potential, and not DFT, 2 runs (109 to 121 atoms): 2 s each on one shared H100.", "rev-vdW-DF2 relaxation of a slab in our DFT code, 7 runs (109 to 121 atoms): 74 to 527 s each on 16 vCPUs (AMD EPYC, Intel Xeon).", "rev-vdW-DF2 single point on a slab in our DFT code, with a search for lower electronic states, 4 runs (109 to 121 atoms): 34 to 453 s each on 16 vCPUs (AMD EPYC).", "a search for a fragment's poses with the learned potential PET-MAD (76 atoms): 251 s on 16 vCPUs (AMD EPYC).", "a search for a fragment's poses among spectators with the learned potential PET-MAD (121 atoms): 930 s on 16 vCPUs (Intel Xeon).", "r²SCAN+rVV10 single point on a slab in our DFT code, with a search for lower electronic states, 2 runs (109 to 121 atoms): 282 to 326 s each on 16 vCPUs (AMD EPYC, Intel Xeon).", "optB88-vdW single point on a slab in our DFT code, with a search for lower electronic states, 2 runs (109 to 121 atoms): 78 to 89 s each on 16 vCPUs (AMD EPYC, Intel Xeon).", "RPBE single point on a slab in our DFT code, with a search for lower electronic states, 2 runs (109 to 121 atoms): 77 to 101 s each on 16 vCPUs (AMD EPYC, Intel Xeon).", "rev-vdW-DF2 force constants of an adsorbate by finite differences in our DFT code, 2 runs (121 atoms): 759 to 1,515 s each on 16 vCPUs (AMD EPYC, Intel Xeon)."]}